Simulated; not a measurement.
{"formula": "Ca2MgSi2O7", "space_group": "P2_1/c", "property": "band gap under pressure", "method": {"name": "r²SCAN, from cells of slightly less and more volume with the shape and atoms relaxed, at 0 K", "program": "dft", "known_error": "In our tests of r²SCAN on nine mostly stiff crystals without moments, the gap's dE/d ln V was on average 1.0 eV from the measured one and its dE/dP 7 meV per GPa, though a soft crystal's error per GPa can be many times that."}, "notes": ["The remaining notes are on the crystal's structure and ground state.", "The gap in r²SCAN is typically 20 to 30% too narrow, by our tests."], "values": {"gap_slope_with_pressure_meV_per_GPa": 77.1, "gap_slope_with_log_volume_eV": -4.73, "least_direct_gap_slope_with_log_volume_eV": -4.73, "hydrostatic_bulk_modulus_GPa": 61.4}, "measured": ["Measured on Ca2MgSi2O7 (P-421m): bulk modulus 93.5 GPa (powder, synchrotron X-ray diffraction).", "Measured on Ca2MgSi2O7 (akermanite, normal (N) structure): bulk modulus 93.5 GPa (zero-pressure value from Birch-Murnaghan fit to high-pressure N structure, K' = 4, synchrotron powder diffraction).", "Measured on Ca2MgSi2O7 (P-421m): bulk modulus 99 GPa (powder, synchrotron X-ray diffraction below about 1.7 GPa)."], "structure": {"cell": {"a": 9.122, "b": 7.71, "c": 9.826, "beta": 121.43}, "sites": [["Ca", "4e", 0.0702, 0.2175, 0.026], ["Ca", "4e", 0.4187, 0.5536, 0.6987], ["Mg", "4e", 0.2155, 0.6052, 0.8882], ["Si", "4e", 0.1607, 0.541, 0.2878], ["Si", "4e", 0.3864, 0.2295, 0.4181], ["O", "4e", 0.0045, 0.0619, 0.6404], ["O", "4e", 0.1426, 0.5512, 0.4442], ["O", "4e", 0.179, 0.7287, 0.2243], ["O", "4e", 0.2503, 0.095, 0.2837], ["O", "4e", 0.3404, 0.0705, 0.8408], ["O", "4e", 0.3745, 0.2266, 0.5759], ["O", "4e", 0.432, 0.6856, 0.0671]], "relaxed_in": "r²SCAN", "starting_structure": "a calculated one from the Materials Project"}, "ground_state": {"method": "r²SCAN", "program": "dft", "energy_above_hull_meV_per_atom": 20, "band_gap_eV": 5.46, "magnetic_order": "none"}, "notes_on_the_results": {"notes": ["With 2% less and more volume (steps of 0.02 in ln V), and the shape and atoms relaxed, the pressure changes by +1.45 and −1.01 GPa, which is a bulk modulus of 61.4 GPa. Each 1% of volume changes a by 0.52%, b by 0.40% and c by 0.33%, and the angles too.", "The r²SCAN gap changes by +98 meV when squeezed and by −92 meV when stretched, so dE/d ln V is −4.73 eV and dE/dP is 77.1 meV per GPa.", "The gap stays direct, so the least direct gap has nearly the same slope."]}, "run_times": {"this_property": ["r²SCAN relaxation in a fixed cell, 9 runs (48 atoms, 64 k-points): from 33 s (4 steps) to 80 s (6 steps) on 16 vCPUs (AMD EPYC), summing to 8.6 min.", "r²SCAN single point with band energies, 3 runs (48 atoms, bands at 41 k-points): from 24 s (3×3×3 k-mesh) to 30 s (16 k-points) on 16 vCPUs (AMD EPYC), summing to 81 s.", "Together these used 2.6 vCPU-hours."]}}